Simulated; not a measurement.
{"formula": "Sr4CoFeO8", "space_group": "Cmmm", "property": "magnetic ground state among collinear orders", "method": {"name": "r²SCAN+U (U = 2.3 eV on Co and 2.5 eV on Fe)", "program": "dft", "known_error": "On oxides and halides with a U in our tests, it told rightly whether a magnet has a net moment or is an antiferromagnet in 158 of 184, missed measured ordered moments by 0.3 μB on average, and gave an order to 10 of 11 that really have none. Its competing phases and elements may have used any of our builds. Put on one zero, their energies agreed within 0.13 meV per atom in nine of ten, but about one magnetic run in fifty ended in another state."}, "notes": ["The moments are spins alone, and a site's is that within a sphere whose radius is about 0.4 of its atom's shortest bond.", "A label such as O1 counts that element's sites, in the structure's order.", "In our tests on oxides, the gap in r²SCAN with a U missed measured ones by 0.5 eV on average, and was about as often too wide as too narrow."], "caution": "Some of these results are doubtful; see the notes after them.", "values": {"magnetic_order": "ferromagnetic", "kind_of_order_is_decided_in_this_method": false, "net_moment_μB_per_formula_unit": 7.0, "magnetisation_T": 0.44, "site_moments_μB": {"Co": 2.8, "Fe": 3.04, "O1": 0.18, "O3": 0.06}, "list_of_orders": [{"order": "parallel spins", "energy_meV_per_magnetic_atom": 0}, {"order": "spins opposed in none of the Co–Fe pairs at 3.87 Å and all of the Co–Co pairs at 6.73 Å", "energy_meV_per_magnetic_atom": 0.1}, {"order": "spins opposed in 1/4 of the Co–Fe pairs at 3.87 Å and 3/4 of the Co–Co pairs at 6.73 Å", "energy_meV_per_magnetic_atom": 25}, {"order": "Co opposed to Fe (spins opposed in all of the Co–Fe pairs at 3.87 Å and none of the Co–Co pairs at 6.73 Å)", "energy_meV_per_magnetic_atom": 255}]}, "structure": {"cell": {"a": 5.471, "b": 12.305, "c": 5.47}, "sites": [["Sr", "4i", 0, 0.3587, 0], ["Sr", "4j", 0, 0.1412, 0.5], ["Co", "2a", 0, 0, 0], ["Fe", "2c", 0.5, 0, 0.5], ["O", "4i", 0, 0.1548, 0], ["O", "4j", 0, 0.343, 0.5], ["O", "8o", 0.2583, 0, 0.2583]], "relaxed_in": "r²SCAN+U (U = 2.3 eV on Co and 2.5 eV on Fe)", "starting_structure": "a guess, made by putting other elements into another crystal's structure, and relaxing or resizing it with learned potentials"}, "ground_state": {"method": "r²SCAN+U", "program": "dft", "energy_above_hull_meV_per_atom": 0}, "notes_on_the_results": {"notes": ["By their coarse meshes of k-points, the list's energies can be several meV off.", "The magnetic order is undecided, since the lowest states are too close to rank with confidence. One of them has opposed spins and no net moment, and the values are for another. The pairs that O bridges at over 140° are Co–O–Fe at 3.87 Å (180°).", "This is the lowest state found from 11 collinear starts. The list's distances and energies, per Co or Fe atom, are from rougher runs with fewer k-points, on the structure relaxed from parallel spins. With the full k-points, and relaxed only where that promised a gain, the best other state lies 0.1 meV per Co or Fe atom higher. The gap depends on the order: in r²SCAN+U and on the same k-points, another state, with opposed spins and no net moment, has a gap that is 0.31 eV wider. The list leaves out further states, from +51 up. In the list, the state at +255 is a metal.", "The electrons with a U may settle in several states, and this is the lowest that a search found in this cell."]}}